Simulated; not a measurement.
{"material": "amorphous Si₃₃Se₆₇", "family": "selector and phase-change alloys", "design": {"base": "Se", "second": "Si", "second_percent": 33, "third": null, "third_percent": 0, "fourth": null, "fourth_percent": 0}, "nominal_atomic_percent": {"Se": 67.0, "Si": 33.0}, "method": "A learned potential (a NEP) cooled 6 melts of about 100 atoms (starting temperature 1200 K) at 0.7 K/ps, under 0.3 GPa, and another, PET-MAD, annealed them. r²SCAN+rVV10 then relaxed each glass's atoms and volume at 0 K. The melts were cooled under a load, which was chosen to bring six trial glasses near their measured densities. So fast a quench leaves more disorder than a real glass has, and the composition may really crystallise or unmix. VASP then calculated the cells in r²SCAN+rVV10 at one k-point, without spin. A cell counts as relaxed if no force is over 0.15 eV/Å. A learned potential proposes how the ions follow a strain or a field, and directions in which it slides are pinned. That can leave one cell's modulus a fifth too high. The moduli are Voigt's averages, an upper bound. Neighbours are counted within 0.4 Å of the sum of their covalent radii but not across four-membered rings, and their means are over the atoms. The mean bond length averages each kind of bond's median. The formation energy is from the elements' crystals and molecules, whose runs had their own cutoff and k-meshes, with no correction. The electrons' responses are plain r²SCAN's. The spectrum is of independent electrons on a finer mesh, with the empty bands raised by HSE06's shift. Tauc's line is fitted where α is 100,000 to 400,000 per cm. The index is at 1550 nm, from that spectrum alone. The index leaves out the defects' absorption, below the Tauc gap or under 0.25 eV in r²SCAN. A nearly gapless cell's index can be a fifth from the others'.", "check_against_measurements": {"summary": "Against measurements on chalcogenide films and glasses, this method's mean error, and its root-mean-square error in a change, were: density 3% low and 4% (32 cases, and 1 with no value); Young's modulus 14% low and 20% (32 cases); index 7% high and 11% (18 cases); dielectric constant κ 4% high and 24% (8 cases, and 2 with no value); Tauc gap 22% low and 29% (27 cases). Over amorphous materials of all sorts, they were 1% high and 2% for 50 bond lengths, and 1% high and 13% for 53 coordination numbers. Between like materials the Tauc gap did no better than predicting no change. There were too few cases to judge dielectric constant κ. No formation energy or thermal conductivity was compared.", "properties": {"density": {"bar": "met", "least_change_taken_as_resolved": "10%"}, "Young's modulus": {"bar": "missed, with an error in a change of 20%, against a bar of 13% and 44% for predicting no change", "least_change_taken_as_resolved": "22%"}, "refractive index": {"bar": "missed, with an error in a change of 11%, against a bar of 3.5% and 22% for predicting no change", "least_change_taken_as_resolved": "13%"}, "mean bond length": {"bar": "missed, with an error in a change of 2.7% among films, against a bar of 2% and 22% for predicting no change", "least_change_taken_as_resolved": "4%"}, "mean coordination number": {"bar": "missed, with an error in a change of 13% (15% among films), against a bar of 10% and 69% for predicting no change", "least_change_taken_as_resolved": "17%"}}, "failed": {"Tauc gap, between like materials": "an error in a change of 29%, against a bar of 9% and 24% for predicting no change"}}, "remarks": ["Tauc's line is fitted to the cells' mean r²SCAN spectrum of independent electrons, raised by that much, where α is 100,000 to 400,000 cm⁻¹."], "density_g_per_cm3": {"mean": 3.247, "standard_error": 0.034, "cells": 6}, "youngs_modulus_gpa": {"mean": 12.013, "standard_error": 1.025, "cells": 4}, "refractive_index": {"mean": 2.096, "standard_error": 0.022, "cells": 4}, "static_dielectric_constant": {"mean": 5.817, "standard_error": 0.263, "cells": 4}, "tauc_gap_ev": {"mean": 2.593, "standard_error": 0.047, "cells": 4}, "mean_coordination": {"mean": 2.663, "standard_error": 0.003, "cells": 6}, "mean_bond_length_angstrom": {"mean": 2.292, "standard_error": 0.001, "cells": 6}, "formation_energy_ev_per_atom": {"mean": -0.39, "standard_error": 0.008, "cells": 6}, "reuss_lower_bound_on_youngs_modulus_gpa": 8.549, "neighbours": {"Se": {"Se": {"number": 0.1, "median_distance_angstrom": 2.368}, "Si": {"number": 1.903, "median_distance_angstrom": 2.288}}, "Si": {"Se": {"number": 3.864, "median_distance_angstrom": 2.288}, "Si": {"number": 0.141, "median_distance_angstrom": 2.369}}}, "spectrum": {"note": "Near and below the gap it includes the defect states that so fast a quench leaves.", "photon_energy_ev": [1.6, 2.1, 2.6, 3.1, 3.6, 4.1, 4.6, 5.1, 5.6], "epsilon_2": [0.012, 0.058, 0.163, 0.621, 1.416, 2.682, 3.675, 4.401, 5.484]}, "notes_on_the_results": {"remarks": ["Cell 3 gave no elastic constants. They came out unstable, which this method's noise can cause.", "Cell 6 gave no elastic constants. They came out unstable, which this method's noise can cause.", "HSE06's highest filled and lowest empty levels at Γ, which may be a defect's, lie 1.43, 1.62, 2.62, 2.69 eV apart in the cells. It puts the six levels on each side of the gap 0.65 eV further apart, on average, than r²SCAN does.", "The cells' own indices are 2.127, 2.111, 2.115, 2.029, and those cells' mean density is 3.270 g/cm³."]}, "run_times": ["melt and quench on a learned NEP in LAMMPS, and an anneal on PET-MAD-S 1.6, 6 runs (100 atoms): 668 to 1,056 s each on 4 vCPUs (AMD EPYC, Intel Xeon).", "r²SCAN+rVV10 relaxation in VASP, 6 runs (100 atoms): 309 to 1,628 s each on 16 vCPUs (AMD EPYC, Intel Xeon).", "r²SCAN response to a field in VASP, 4 runs (100 atoms): 985 to 1,423 s each on 16 vCPUs (AMD EPYC, Intel Xeon).", "r²SCAN+rVV10 force constants in VASP, 4 runs (100 atoms): 311 to 837 s each on 16 vCPUs (AMD EPYC, Intel Xeon).", "r²SCAN+rVV10 elastic constants in VASP, 4 runs (100 atoms): 772 to 1,144 s each on 16 vCPUs (Intel Xeon).", "HSE06 levels in VASP, 4 runs (100 atoms): 134 to 323 s each on 16 vCPUs (AMD EPYC, Intel Xeon).", "r²SCAN optical spectrum in VASP, 4 runs (100 atoms): 354 to 508 s each on 16 vCPUs (Intel Xeon).", "r²SCAN+rVV10 elastic constants in VASP, with no result, 2 runs: 882 to 1,124 s each on 16 vCPUs (AMD EPYC, Intel Xeon)."]}